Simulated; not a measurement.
{"formula": "Ba2Au4In3Bi", "space_group": "P-4m2", "property": "Mössbauer parameters", "of": {"nucleus": "197Au"}, "method": {"name": "r²SCAN", "program": "dft", "known_error": "Those of linear gold(I) were 11 to 38% too small, and those of square-planar gold(III) up to 1.9 mm/s off, most of all where the measured one is near zero."}, "notes": ["Spin–orbit coupling is left out, which can move the gradients at and beside Au, In and Bi. In our tests it moved some heavy elements' by next to nothing, and Bi's in Bi₂Se₃ by over half.", "Where the asymmetry is near 1, the signs and Vzz's axis say little.", "The line was fitted to shifts from −1.47 to +2.45 mm/s, so one outside that range may be further off."], "values": {"sites": {"Au1": {"isomer_shift_mm_per_s": null, "quadrupole_splitting_mm_per_s": 2.22, "Vzz_1e21_V_per_m2": 20.9, "asymmetry": 0, "Vzz_axis": "along c"}, "Au2": {"isomer_shift_mm_per_s": null, "quadrupole_splitting_mm_per_s": 2.32, "Vzz_1e21_V_per_m2": 21.9, "asymmetry": 0, "Vzz_axis": "along c"}, "Au3": {"isomer_shift_mm_per_s": null, "quadrupole_splitting_mm_per_s": 0.57, "Vzz_1e21_V_per_m2": 4.86, "asymmetry": 0.81, "Vzz_axis": "at right angles to c"}}}, "structure": {"cell": {"a": 5.032, "c": 10.779}, "sites": [["Ba", "2g", 0, 0.5, 0.2433], ["Au", "1a", 0, 0, 0], ["Au", "1b", 0.5, 0.5, 0], ["Au", "2g", 0, 0.5, 0.6387], ["In", "1c", 0.5, 0.5, 0.5], ["In", "2g", 0, 0.5, 0.8901], ["Bi", "1d", 0, 0, 0.5]], "relaxed_in": "r²SCAN", "starting_structure": "a calculated one from the Alexandria database"}, "ground_state": {"method": "r²SCAN", "program": "dft", "energy_above_hull_meV_per_atom": 65, "magnetic_order": "none"}, "notes_on_the_results": {"notes": ["The parameters are for atoms at rest. Velocities are for the γ ray of 77.3 keV. The splitting has the sign of eQVzz, for the ground level's tabulated quadrupole moment Q of +547 mb (Stone, IAEA, INDC(NDS)-0833, 2021). A site's number counts its element's sites in the structure's order.", "At Au1 the isomer shift comes out as +4.61 mm/s.", "At Au2 the isomer shift comes out as +4.48 mm/s.", "At Au3 the isomer shift comes out as +3.42 mm/s.", "By Löwdin's projections in the DFT code, Au1's d orbitals hold 9.68 electrons, and dxy + dx²−y² − (dxz + dyz)/2 − dz² is −0.03, with z along the axis of Vzz; Au2's d orbitals hold 9.68 electrons, and dxy + dx²−y² − (dxz + dyz)/2 − dz² is −0.03, with z along the axis of Vzz; Au3's d orbitals hold 9.66 electrons, and dxy + dx²−y² − (dxz + dyz)/2 − dz² is +0.01, with z along the axis of Vzz. These counts move charge from anions to cations, so they compare only between sites with like neighbours, and to about 0.03 electron. A positive imbalance makes Vzz more positive, but uneven p orbitals, which aren't counted, often outweigh it.", "The isomer shift is against a source in Pt, from the density at the nucleus by a straight line that is fitted to the measured shifts of 12 sites. It misses those by nearly a fifth of their range, so the shift isn't given as a value."]}, "run_times": {"this_property": ["r²SCAN single point with electric field gradients (10 atoms, 1,440 k-points): 3.0 min on 4 vCPUs (Intel Xeon).", "r²SCAN single point with electric field gradients on a coarser k-mesh as a check (10 atoms, 648 k-points): 86 s on 4 vCPUs (Intel Xeon).", "r²SCAN single point (10 atoms, 300 k-points): 89 s on 4 vCPUs (Intel Xeon).", "Together these used 24 vCPU-minutes."]}}